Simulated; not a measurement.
{"formula": "CoSO4", "space_group": "Pmn2_1", "property": "magnetic ordering temperature, exchange couplings and magnons", "method": {"name": "r²SCAN+U (U = 2.3 eV on Co) fit to collinear orders' energies, with a classical Monte Carlo", "program": "The DFT code and UppASD 6.0.2", "known_error": "On oxides and fluorides with a U it was mostly too low, and came within a quarter of the measured ordering temperature for 7 of 9 in our first test but only 1 of 11 in a second, where it gave 0.1 to 2 times the measured one, and it was far too high for a ferromagnetic iodide."}, "notes": ["These values belong to the calculated collinear order, which may well not be the real one, and another order would have others.", "The couplings are from the energies of collinear orders, with the relaxed crystal held. 18 runs were made, in cells of up to 24 atoms. The k-meshes have 32 to 72 points.", "The model leaves out anisotropy, which can hold a collinear order against a small gain.", "The Curie–Weiss temperature is much rougher than an ordering temperature, and can have the wrong sign where couplings compete.", "A coupling's neighbours are the number of such pairs that an atom of its first site has, on average.", "With the same couplings, quantum spins S would have mean-field and Curie–Weiss temperatures (S + 1)/S times as large as these classical ones.", "With a U the couplings and magnons may still be too strong. Classical spins order too low, which can hide that in the temperature.", "The remaining notes are on the crystal's structure and ground state.", "In our tests on oxides, the gap in r²SCAN with a U missed measured ones by 0.5 eV on average, and was about as often too wide as too narrow.", "r²SCAN+U can choose the wrong magnetic order, or give one to a crystal that really has none."], "caution": "Some of these results are doubtful; see the notes after them.", "values": {"neel_temperature_K": null, "mean_field_temperature_K": null, "curie_weiss_temperature_K": -33, "model_keeps_the_order": false, "magnon_bandwidth_meV": null, "mean_spins_with_what_they_induce_μB": {"Co": 3.0}, "chief_couplings": [{"pair": "Co–Co", "distance_Å": 3.85, "neighbours": 4, "spins": "half opposed", "J_meV": -0.95}, {"pair": "Co–Co", "distance_Å": 4.68, "neighbours": 2, "spins": "parallel", "J_meV": 0.12}, {"pair": "Co–Co", "distance_Å": 4.71, "neighbours": 2, "spins": "opposed", "J_meV": -0.06}, {"pair": "Co–Co", "distance_Å": 5.41, "neighbours": 4, "spins": "half opposed", "J_meV": 0.01}, {"pair": "Co–Co", "distance_Å": 5.9, "neighbours": 2, "spins": "opposed", "J_meV": -1.33}, {"pair": "Co–Co", "distance_Å": 6.64, "neighbours": 2, "spins": "opposed", "J_meV": -1.15}]}, "measured": ["Measured on CoSO4 (phase not stated): Curie-Weiss temperature -45 K (magnetic susceptibility).", "Measured on CoSO4 (phase not stated): Curie-Weiss temperature -29.9 K (fit to data above 0 C, magnetic susceptibility)."], "structure": {"cell": {"a": 5.904, "b": 4.708, "c": 4.676}, "sites": [["Co", "2a", 0, 0.0868, 0], ["S", "2a", 0, 0.6694, 0.4293], ["O", "2a", 0, 0.3736, 0.3403], ["O", "2a", 0, 0.6983, 0.74], ["O", "4b", 0.1989, 0.8238, 0.2995]], "relaxed_in": "r²SCAN+U (U = 2.3 eV on Co)", "starting_structure": "a calculated one from the Open Quantum Materials Database"}, "ground_state": {"method": "r²SCAN+U", "program": "dft", "energy_above_hull_meV_per_atom": 38, "magnetic_order": "antiferromagnetic"}, "notes_on_the_results": {"notes": ["They are fitted to E = −Σ J e·e over pairs of unit vectors, so a positive J favours parallel spins. There are 7 couplings, out to 7.5 Å, which take in those of longer bonds. Of the couplings, 1 is too small to tell from none, and taken as none. The fit has no separate term for 2 bonds within that reach, the shortest at 6.64 Å, so their couplings are either missing or taken in by others. The fit misses the energies by 0.01 meV per spin, where those energies span 6.9 meV per spin.", "All of one atom's couplings add up to: Co +5.30 meV. In such a sum each counts as positive where it favours this order. In the model, parallel spins lie 6.9 meV per spin above this order, with the structure held.", "Cooled in UppASD, the model ends in a spiral or canted state, 0.35 meV per spin below this order. That gain is 11.6% of the cooled state's energy. In that state the Co–Co pairs at 3.85 Å that are parallel in this order have a mean cosine of −0.38, and the Co–Co pairs at 3.85 Å that are opposed in this order have a mean cosine of −0.38.", "In a classical Monte Carlo (UppASD) the cooled state orders at 15 K, against 23 K in mean field. Since that state isn't the collinear order that was calculated, neither of its temperatures is given as a value.", "The remaining notes are on the crystal's structure and ground state.", "The crystal lies 38 meV per atom above another structure of this formula, one from the Materials Project in space group Cmcm."]}, "run_times": {"this_property": ["r²SCAN+U single point, 18 runs (spin-polarised): from 13 s (12 atoms, 72 k-points) to 33 s (24 atoms, 32 k-points) on 4 vCPUs (AMD EPYC), summing to 6.3 min.", "UppASD, classical Heisenberg Monte Carlo temperature scan with the model's ground state (4 spins and 32 couplings per cell, supercells of some thousands of spins): 31 s on 16 vCPUs (AMD EPYC).", "Together these used 33 vCPU-minutes."]}}